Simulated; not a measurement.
{"formula": "Ba2Au3Al", "space_group": "Pmm2", "property": "plasma frequency and Fermi velocity", "method": {"name": "r²SCAN", "program": "The DFT code and BoltzTraP2 26.3.1", "known_error": "In our tests on 28 metals, its plasma frequencies missed the measured ones by 13% in the median and were mostly too high, most of all in the magnets Fe and FeSn, at 1.7 and 2.6 times the measured."}, "notes": ["BoltzTraP2 interpolated the bands from 516 irreducible k-points. The sums over the Fermi surface are at 300 K, without spin–orbit coupling. The plasma frequency is Drude's, unscreened. All electrons are taken to have one mean free path λ, which isn't calculated. Correlations that make electrons heavier are left out."], "structure": {"cell": {"a": 4.427, "b": 4.705, "c": 8.2}, "sites": [["Ba", "1a", 0, 0, 0], ["Ba", "1b", 0, 0.5, 0.471], ["Au", "1c", 0.5, 0, 0.3264], ["Au", "1c", 0.5, 0, 0.6764], ["Au", "1d", 0.5, 0.5, 0.1193], ["Al", "1d", 0.5, 0.5, 0.8054]], "relaxed_in": "r²SCAN", "starting_structure": "a calculated one from the Alexandria database"}, "values": {"plasma_frequency_eV": 3.85, "rms_fermi_velocity_1e5_m_per_s": 5.33, "resistivity_times_mean_free_path_1e-16_ohm_m2": 19.2, "lowest_plasma_frequency_eV": 3.23, "highest_plasma_frequency_eV": 4.4, "resistivity_times_mean_free_path_along_best_axis_1e-16_ohm_m2": 15.5, "resistivity_times_mean_free_path_along_worst_axis_1e-16_ohm_m2": 22.1}, "ground_state": {"method": "r²SCAN", "program": "dft", "energy_above_hull_meV_per_atom": 43, "magnetic_order": "none"}, "notes_on_the_results": {"notes": ["The plasma frequency is 4.40 eV along c, 3.82 along b and 3.23 along a, with a root mean square of 3.85. On their own k-mesh, these sums have 0.57 states per eV and atom at the Fermi level.", "The resistivity times λ is 15.5 × 10⁻¹⁶ Ω m² along c, 21.3 along b and 22.1 along a, with a harmonic mean of 19.2."]}, "run_times": {"this_property": ["r²SCAN single point with band energies (6 atoms, 280 k-points, bands at 80 k-points): 19 s on 4 vCPUs (AMD EPYC).", "r²SCAN single point with band energies, 4 runs (6 atoms, 280 k-points): from 8 s (bands at 210 k-points) to 15 s (bands at 320 k-points) on 16 vCPUs (AMD EPYC), summing to 50 s.", "BoltzTraP2, band interpolation and Boltzmann transport, 3 runs (6 atoms, 5 bands): from 5 s (80 irreducible k-points) to 6 s (516 irreducible k-points) on 4 vCPUs (Intel Xeon), summing to 17 s.", "Together these used 16 vCPU-minutes."]}}